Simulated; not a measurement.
{"formula": "BaZn2In9", "space_group": "P6/mmm", "property": "optical response and colour of a metal", "method": {"name": "r²SCAN", "program": "dft", "known_error": "In our tests on 21 metals, its reflectance near 633 nm missed the measured one by 4 percentage points in the median, but by 19 to 28 in copper, TiN and AuAl₂, and in an earlier test by 38 in VN."}, "notes": ["The spectrum is that of independent particles, without local fields or spin–orbit coupling. The free electrons' damping isn't calculated, but taken as 0.1 eV. The transitions between bands are smeared by 0.1 eV, and their lifetimes, which would smooth peaks and dips, are left out.", "A reflectance is a flat surface's at normal incidence, and the colour is that of its mirror reflection in daylight. They and ε are means over polarisations. The film is free-standing and has that mean ε, and the sunlight is AM1.5G. The sphere is far smaller than the wavelength, and a value for a range is a mean over photon energy.", "The lowest plasmon is taken as the first energy at which ε₁ rises through zero with an ε₂ under 2, or under 5 if that zero is sharp. The strongest peak of energy loss can lie far higher. Over 8 eV ε₁ often grazes zero, so the plasmon can be many eV wide, and another zero could have counted. Its energy hasn't been tested against measurement."], "values": {"unscreened_plasma_energy_of_free_electrons_eV": 5.63, "polarisation_of_plasmon_and_onset": "none, as they are those of the mean ε", "lowest_plasmon_eV": 10.58, "interband_onset_eV": null, "reflectance_percent": {"450 nm": 81, "550 nm": 80, "633 nm": 80, "650 nm": 81}, "permittivity_at_633_nm": {"ε1": -29, "ε2": 26}, "interband_ε2": {"0.5 eV": 122, "0.75 eV": 83, "1 eV": 74, "1.25 eV": 53, "1.5 eV": 46, "2 eV": 25, "3 eV": 8.5, "5 eV": 1.4}, "plasmonic_quality_−ε1/ε2_at_633_nm": 1.1, "colour_CIELAB": {"L*": 92, "a*": 0, "b*": -1, "C*": 1}, "sunlight_absorbed_by_an_opaque_piece_percent": 20, "daylight_through_a_10_nm_film_percent": 13, "width_of_hyperbolic_range_eV": 0.0, "absorption_of_a_small_sphere_in_water_um2_per_um3": {"400 to 700 nm": 7.1, "700 to 1350 nm": 2.1}, "mean_interband_ε2_from_800_to_2500_nm": 71}, "structure": {"cell": {"a": 9.205, "c": 4.39}, "sites": [["Ba", "1a", 0, 0, 0], ["Zn", "2c", "1/3", "2/3", 0], ["In", "3f", 0.5, 0, 0], ["In", "6m", 0.2019, 0.4038, 0.5]], "relaxed_in": "r²SCAN", "starting_structure": "a calculated one from the Alexandria database"}, "ground_state": {"method": "r²SCAN", "program": "dft", "energy_above_hull_meV_per_atom": 115, "magnetic_order": "none"}, "notes_on_the_results": {"notes": ["The free electrons' plasma energy is 5.63 eV (5.6 across c and 5.7 along c). With the transitions between bands, the lowest plasmon lies at 10.58 eV, where the mean ε₁ rises through zero and ε₂, with the free electrons' part, is 0.22.", "The mean ε₂ of the transitions between bands is already over 1 at 0.3 eV, the lowest energy that is looked at, so no onset is given. A clear window, in which it stays under 1 just above the plasmon, is looked for only where the plasmon lies under 5 eV.", "At 633 nm, depending on the polarisation, it reflects 82% across c and 77% along c, a contrast of 5 points.", "The absorption of a small sphere of it in water has no strong, clear peak between 0.5 and 5 eV, but rises to 128 μm² per μm³ by 5 eV. The sphere's plasmon needs ε₁ near −3.5 and a small ε₂."]}, "run_times": {"this_property": ["r²SCAN single point with independent-particle optics (12 atoms, 250 k-points, 173 bands, k·p interpolation between the k-points): 2.2 min on 4 vCPUs (Intel Xeon)."]}}